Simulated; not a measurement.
{"formula": "TiCu2", "space_group": "Cmcm", "property": "surface energy and work function", "of": {"face": "(1 0 0)", "termination": "Cu, with Ti at 1.37 Å beneath it as cut"}, "method": {"name": "r²SCAN on a slab", "program": "dft", "known_error": "In our r²SCAN tests on four faces of Fe and Ni, work functions were 0.25 to 1.0 eV too low, and Fe's mean surface energy matched measurement; other magnets' are untested."}, "notes": ["The slab was started in the crystal's magnetic order, and no other was tried at the face.", "The surface stress is rough: in our test on one face of a metal, it went from 0.8 to 1.9 N/m with the mesh and the thickness.", "The moments are sizes, for each element's outermost atoms, however deep those lie. Each is within a sphere whose radius is about 0.4 of its atom's shortest bond, so a change in that bond at the face changes the value by that alone.", "The cut breaks 40.4 Cu–Cu (2.57 Å) and 20.2 Ti–Cu (2.60 Å) bonds per nm², for the two new faces together.", "The slab is bare and stoichiometric. A learned potential (PET-OMat) chose its cut and starting positions, from which r²SCAN relaxed it. A reconstruction may have been missed, and no other thickness was tried.", "The remaining notes are on the crystal's structure and ground state.", "r²SCAN can give a metal moments that are too large, or that the real one lacks, and can choose the wrong order."], "values": {"surface_energy_J_per_m2": 2.31, "work_function_eV": 4.8, "tensile_surface_stress_averaged_over_directions_N_per_m": 2.5, "outer_atoms_move_out_from_slab_middle_A": {"Cu": 0.03}, "moment_within_spheres_of_topmost_atoms_μB": {"Ti": 0.65}, "their_moment_within_spheres_in_the_crystal_μB": {"Ti": 0.56}}, "structure": {"cell": {"a": 7.946, "b": 4.527, "c": 4.371}, "sites": [["Ti", "4c", 0, 0.2054, 0.25], ["Cu", "8g", 0.1729, 0.6875, 0.25]], "relaxed_in": "r²SCAN", "starting_structure": "a calculated one from the Materials Project", "slab": {"atoms": 24, "thickness_A": 15.9, "surface_cell": {"a": 4.37, "b": 4.53, "gamma": 90.0}}}, "ground_state": {"method": "r²SCAN", "program": "dft", "energy_above_hull_meV_per_atom": 0, "magnetic_order": "antiferromagnetic"}, "run_times": {"this_property": ["The learned potential PET-OMat, first guess at the structure, which DFT may not use (12 atoms): 10 s on 4 vCPUs (Intel Xeon).", "The learned potential PET-OMat, screening and relaxations of candidate slabs, 3 runs (at most 96 atoms): from 37 s (1 face) to 2.5 min (12 faces) on 16 vCPUs (Intel Xeon), summing to 4.0 min.", "r²SCAN relaxation in a fixed cell, 3 runs (spin-polarised, cell with vacuum, 4 steps): from 4.0 min (24 atoms, 72 k-points) to 12 min (36 atoms, 36 k-points) on 16 vCPUs, summing to 23 min.", "r²SCAN single point, 6 runs (spin-polarised): from 41 s (12 atoms, 1,260 k-points) to 8.5 min (36 atoms, 78 k-points, cell with vacuum) on 16 vCPUs, summing to 17 min.", "Together these used 12 vCPU-hours.", "These runs were for 3 cuts of its faces together."]}}